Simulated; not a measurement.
{"formula": "CaMnCoC2", "space_group": "I-4m2", "property": "band gap", "method": {"name": "HSE06, without phonons or spin–orbit coupling", "program": "dft", "known_error": "In our tests HSE06 closed several narrow gaps, of up to 0.3 eV, and an optical one of 0.75 eV. A zero can also be false where the real crystal has a lower symmetry."}, "notes": ["The remaining notes are on the crystal's structure and ground state.", "r²SCAN puts the magnetic metals Cr, Fe and Co too low in energy beside many of their compounds, so one that has been made can seem unstable, most of all where that element is among its competing phases.", "r²SCAN can give a metal moments that are too large, or that the real one lacks, and can choose the wrong order."], "caution": "Some of these results are doubtful; see the notes after them.", "structure": {"cell": {"a": 3.447, "c": 10.068}, "sites": [["Ca", "2a", 0, 0, 0], ["Mn", "2c", 0, 0.5, 0.25], ["Co", "2d", 0, 0.5, 0.75], ["C", "4e", 0, 0, 0.3374]], "relaxed_in": "r²SCAN", "starting_structure": "a calculated one from the Alexandria database"}, "values": {"band_gap_eV": 0.0}, "ground_state": {"method": "r²SCAN", "program": "dft", "energy_above_hull_meV_per_atom": 160, "band_gap_eV": 0.0, "magnetic_order": "antiferromagnetic", "kind_of_order_is_decided_in_this_method": false}, "notes_on_the_results": {"notes": ["The moments change markedly in HSE06: one on Co is 1.31 μB, against 0.47 μB in r²SCAN.", "The remaining notes are on the crystal's structure and ground state.", "The magnetic order is undecided, since the lowest states are too close to rank with confidence."]}, "run_times": {"this_property": ["HSE06 single point with band energies (10 atoms, 128 k-points, bands at 3 k-points, spin-polarised): 7.2 min on 16 vCPUs (AMD EPYC).", "HSE06 single point (10 atoms, 128 k-points, spin-polarised): 3.2 min on 16 vCPUs (AMD EPYC).", "Together these used 2.8 vCPU-hours."]}}